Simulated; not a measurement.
{"formula": "MnPd4", "space_group": "I4/m", "property": "surface energy and work function", "of": {"face": "(1 0 1)", "termination": "half a plane of Mn, with Pd at 0.67 Å beneath it as cut"}, "method": {"name": "r²SCAN on a slab", "program": "dft", "known_error": "In our r²SCAN tests on four faces of Fe and Ni, work functions were 0.25 to 1.0 eV too low, and Fe's mean surface energy matched measurement; other magnets' are untested."}, "notes": ["The slab was started in the crystal's magnetic order, and no other was tried at the face.", "The surface stress is rough: in our test on one face of a metal, it went from 0.8 to 1.9 N/m with the mesh and the thickness.", "The moments are sizes, for each element's outermost atoms, however deep those lie. Each is within a sphere whose radius is about 0.4 of its atom's shortest bond, so a change in that bond at the face changes the value by that alone.", "The cut leaves half of one plane on each side, and a face that ends in a whole plane can have very different values.", "The cut breaks 31.1 Pd–Pd (2.75 to 2.78 Å) and 26.7 Mn–Pd (2.75 to 2.76 Å) bonds per nm², for the two new faces together.", "The slab is bare and stoichiometric. A learned potential (PET-OMat) chose its cut and starting positions, from which r²SCAN relaxed it. A reconstruction may have been missed, and no other thickness was tried.", "The remaining notes are on the crystal's structure and ground state.", "A non-collinear magnetic order, of which none was calculated, may be lower.", "r²SCAN can give a metal moments that are too large, or that the real one lacks, and can choose the wrong order."], "structure": {"cell": {"a": 6.155, "c": 3.932}, "sites": [["Mn", "2a", 0, 0, 0], ["Pd", "8h", 0.2009, 0.3987, 0]], "relaxed_in": "r²SCAN", "starting_structure": "a calculated one, made by putting other elements into a structure from the Materials Project or the Crystallography Open Database and relaxing it with the learned potential PET-OMat", "slab": {"atoms": 40, "thickness_A": 13.3, "surface_cell": {"a": 6.16, "b": 7.3, "gamma": 90.0}}}, "values": {"surface_energy_J_per_m2": 1.84, "work_function_eV": 4.47, "tensile_surface_stress_averaged_over_directions_N_per_m": 1.4, "outer_atoms_move_out_from_slab_middle_A": {"Mn": -0.26}, "moment_within_spheres_of_topmost_atoms_μB": {"Mn": 4.27}, "their_moment_within_spheres_in_the_crystal_μB": {"Mn": 4.21}}, "ground_state": {"method": "r²SCAN", "program": "dft", "energy_above_hull_meV_per_atom": 9, "magnetic_order": "antiferromagnetic"}, "notes_on_the_results": {"notes": ["Another cut of this face gives 1.83 J/m², as the mean of its two sides."]}, "run_times": {"this_property": ["The learned potential PET-OMat, first guess at the structure, which DFT may not use (10 atoms): 7 s on 4 vCPUs (Intel Xeon).", "The learned potential PET-OMat, screening and relaxations of candidate slabs, 3 runs (at most 96 atoms): from 42 s (1 face) to 85 s (15 faces) on 16 vCPUs, summing to 2.9 min.", "r²SCAN relaxation in a fixed cell (50 atoms, 20 k-points, spin-polarised, cell with vacuum, 4 steps): 3.5 min on 16 vCPUs (Intel Xeon).", "r²SCAN relaxation in a fixed cell (40 atoms, 30 k-points, spin-polarised, cell with vacuum, 4 steps): 8 s on one H100 GPU.", "r²SCAN single point, 3 runs (spin-polarised): from 35 s (10 atoms, 1,392 k-points) to 5.0 min (40 atoms, 72 k-points, cell with vacuum) on 16 vCPUs, summing to 9.4 min.", "r²SCAN single point (10 atoms, 1,440 k-points, spin-polarised): 5 s on one H100 GPU.", "r²SCAN relaxation in a fixed cell, 4 runs (spin-polarised, cell with vacuum, 4 steps): from 71 s to 2.4 min (both of those: 30 atoms, 50 k-points) on 16 vCPUs (AMD EPYC), summing to 7.2 min.", "r²SCAN single point, 5 runs (spin-polarised): from 30 s (10 atoms, 1,470 k-points) to 3.6 min (40 atoms, 72 k-points, cell with vacuum) on 16 vCPUs (AMD EPYC), summing to 12 min.", "Together these used 9.4 vCPU-hours and 13 s of an H100.", "These runs were for 6 cuts of its faces together."]}}